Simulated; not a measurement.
{"formula": "Ba3Au2Sn4", "space_group": "C2/m", "property": "relaxed structure and formation energy", "method": {"name": "r²SCAN", "program": "dft", "known_error": "On alloys and other crystals with few anions or none in our tests, it missed measured formation enthalpies by 0.05 eV per atom and volumes by 1.5% on average. Its competing phases and elements may have used any of our builds. Put on one zero, their energies agreed within 0.13 meV per atom in nine of ten, but about one magnetic run in fifty ended in another state."}, "notes": ["The values with spin–orbit coupling rest on a further run, with no atom moved. All the others leave it out.", "The hull is built from a list of measured and predicted phases of these elements, in the same method. Most of those were relaxed by a learned potential and then loosely by DFT, which in a few left the potential's cell as it was.", "In our tests the cohesive energies of 22 transition metals missed by 0.4 eV per atom on average, and a compound carries its elements' errors in proportion.", "The states at the Fermi level are averaged over about 0.1 eV.", "A label such as Ba1 counts that element's sites, in the structure's order.", "The formation energy is relative to bcc Ba, fcc Au and grey Sn.", "Our list of phases has no other structure of this formula, so none was compared.", "r²SCAN puts grey tin, the reference for Sn, about 0.1 eV per atom too far below white tin, the metal (against the real difference in Mehl et al., arXiv:2010.07168). So a metal's formation energy can be about 0.1 eV too high for each Sn atom, as our fit to measured intermetallics also finds, with a wide scatter. That changes its energy above the hull only where elemental Sn is a competing phase."], "caution": "Some of these results are doubtful; see the notes after them.", "structure": {"cell": {"a": 13.093, "b": 4.778, "c": 9.697, "beta": 98.08}, "sites": [["Ba", "2a", 0, 0, 0], ["Ba", "4i", 0.3343, 0, 0.3383], ["Au", "4i", 0.3949, 0, 0.7194], ["Sn", "4i", 0.0562, 0, 0.3833], ["Sn", "4i", 0.2762, 0, 0.928]], "relaxed_in": "r²SCAN", "before_relaxation": {"source": "a calculated one from the Alexandria database", "space_group": "C2/m", "cell": {"a": 12.137, "b": 5.02, "c": 9.763, "beta": 101.87}, "sites": [["Ba", "2a", 0, 0, 0], ["Ba", "4i", 0.372, 0, 0.3059], ["Au", "4i", 0.3288, 0, 0.6588], ["Sn", "4i", 0.1053, 0, 0.4297], ["Sn", "4i", 0.2896, 0, 0.9338]]}}, "values": {"formation_energy_eV_per_atom": -0.774, "energy_above_hull_meV_per_atom": 4, "cohesive_energy_eV_per_atom": 3.66, "band_gap_eV": 0.0, "states_at_fermi_level_per_eV_per_atom": 0.51, "unenhanced_sommerfeld_coefficient_mJ_per_K2_per_mol_of_atoms": 1.2, "density_g_per_cm3": 7.08, "volume_Å3_per_atom": 33.37, "magnetic_order": "none", "formation_energy_with_spin_orbit_eV_per_atom": -0.78, "band_gap_with_spin_orbit_eV": 0.0, "states_at_fermi_level_with_spin_orbit_per_eV_per_atom": 0.51, "dimensions_of_bonding": 3, "is_polar": false, "nearest_neighbours_Å": {"Au–Sn": 2.7, "Ba–Sn": 3.66}, "neighbours": {"Ba1": "8 Sn (2 at 3.69, 4 at 3.77 and 2 at 3.78 Å) and 4 Au at 3.74 Å", "Ba2": "8 Sn at 3.66 to 3.94 Å and 4 Au (2 at 3.67 and 2 at 3.81 Å)", "Au": "3 Sn (2 at 2.70 and 1 at 2.72 Å) and 6 Ba (2 at 3.67, 2 at 3.74 and 2 at 3.81 Å)", "Sn1": "2 Au at 2.70 Å, 1 Sn at 2.87 Å and 6 Ba (1 at 3.69, 1 at 3.73 and 4 at 3.74 Å)", "Sn2": "1 Au at 2.72 Å, 2 Sn at 2.90 Å and 6 Ba at 3.66 to 3.94 Å"}, "lowest_mixture_of_other_formulas": [{"formula": "Ba2AuSn3", "space_group": "Fmmm", "share_of_atoms": 0.667, "formation_energy_eV_per_atom": -0.762, "structure_is_from": "OQMD"}, {"formula": "BaAuSn", "space_group": "Imm2", "share_of_atoms": 0.333, "formation_energy_eV_per_atom": -0.807, "structure_is_from": "OQMD"}], "energy_above_that_mixture_meV_per_atom": 4}, "notes_on_the_results": {"notes": ["DFT reaches this structure both by itself and after a learned potential has taken the relaxation's first steps. No distortion of lower symmetry was looked for, except any that an order of spins or orbitals brings, so the crystal may be unstable against one.", "The crystal's relaxation moved far from the starting structure.", "The relaxed crystal is itself among the listed phases, one from Alexandria.", "No moments survive from a start with parallel spins."]}, "run_times": {"relaxation_and_ground_state": ["The learned potential PET-MAD, first guess at the structure, which DFT may not use (9 atoms): 12 s on 4 vCPUs (AMD EPYC).", "r²SCAN single point, 3 runs (9 atoms): from 12 s (120 k-points, light settings) to 21 s (30 k-points, spin-polarised) on 4 vCPUs (AMD EPYC), summing to 48 s.", "r²SCAN single point, 2 runs (9 atoms): 11 s (120 k-points, spin-polarised, light settings) and 15 s (375 k-points) on 16 vCPUs (AMD EPYC).", "r²SCAN relaxation, 3 runs (9 atoms): from 12 s (60 k-points, 11 steps) to 25 s (375 k-points, 4 steps) on 16 vCPUs (AMD EPYC), summing to 51 s.", "r²SCAN relaxation (9 atoms, 48 k-points, 4 steps): 15 s on 4 vCPUs (AMD EPYC).", "r²SCAN single point with band energies (9 atoms, 162 k-points, bands at 236 k-points): 17 s on 16 vCPUs (AMD EPYC).", "r²SCAN single point with density of states (9 atoms, 60 k-points, 480-point k-mesh for the density of states): 14 s on 16 vCPUs (AMD EPYC).", "r²SCAN+SOC single point with density of states (9 atoms, 60 k-points, 480-point k-mesh for the density of states): 38 s on 16 vCPUs (AMD EPYC).", "Together these used 44 vCPU-minutes."]}}